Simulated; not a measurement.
{"formula": "Cs2LiGaP2", "space_group": "Ibam", "property": "effective masses", "method": {"name": "r²SCAN+rVV10 without spin–orbit coupling or phonons, as the bare bands' conductivity masses, averaged over each edge's carriers at 300 K", "program": "The DFT code and BoltzTraP2 26.3.1", "known_error": "In our tests against HSE06 with spin–orbit coupling, r²SCAN's mean masses were 8% off for the electrons of 12 semiconductors and 13% off for the holes of nine, which were mostly too light."}, "notes": ["The layers lie in the ac plane.", "A carrier's mass is the harmonic mean over directions.", "The distance to the next band is the least at one k-point, among the states within 0.1 eV of the edge.", "Coordinates of k are in the reciprocal axes of the conventional cell.", "The remaining notes are on the crystal's structure and ground state.", "The gap in r²SCAN+rVV10 is typically 20 to 30% too narrow, by our tests."], "structure": {"cell": {"a": 6.286, "b": 16.334, "c": 6.238}, "sites": [["Cs", "8j", 0.2289, 0.1733, 0], ["Li", "4a", 0, 0, 0.25], ["Ga", "4b", 0.5, 0, 0.25], ["P", "8j", 0.2194, 0.4222, 0]], "relaxed_in": "r²SCAN+rVV10", "starting_structure": "a calculated one, made by putting other elements into a structure from the Materials Project or the Crystallography Open Database and relaxing it with the learned potential PET-OMat"}, "values": {"electron_mass_mₑ": 0.7, "electron_masses_by_direction_mₑ": {"along a": 0.47, "along c": 0.55, "along b": 3.0}, "electron_mass_within_layers_mₑ": 0.51, "electron_density_of_states_mass_mₑ": 0.92, "effective_density_of_conduction_states_at_300_K_per_cm3": 2.2e+19, "conduction_bottom_at": "Γ", "distance_to_the_next_conduction_band_eV": 0.29, "hole_mass_mₑ": 1.3, "hole_masses_by_direction_mₑ": {"along a": 0.61, "along c": 1.4, "along b": 20}, "hole_mass_within_layers_mₑ": 0.86, "hole_density_of_states_mass_mₑ": 2.5, "effective_density_of_valence_states_at_300_K_per_cm3": 9.8e+19, "valence_top_at": "zone-boundary point k = (0, 1, 0)", "distance_to_the_next_valence_band_eV": 0.1}, "ground_state": {"method": "r²SCAN+rVV10", "program": "dft", "energy_above_hull_meV_per_atom": 0, "magnetic_order": "none"}, "run_times": {"this_property": ["r²SCAN+rVV10 single point with band energies, 6 runs (12 atoms, 32 k-points): from 7 s (bands at 34 k-points) to 19 s (bands at 204 k-points) on 16 vCPUs (AMD EPYC), summing to 84 s.", "BoltzTraP2, band interpolation and Boltzmann transport (12 atoms, 5 bands, 718 irreducible k-points): 20 s on 4 vCPUs (AMD EPYC).", "Together these used 24 vCPU-minutes."]}}